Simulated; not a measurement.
{"film": "amorphous InGaZnO₄", "defect": "an oxygen vacancy", "method": "Plane-wave PAW DFT in VASP 6.6.1, with the potentials In_d, Ga_d_GW, Zn, O and H, at 450 eV, in a periodic amorphous cell of about 72 metal atoms, made self-consistent at the one k-point (¼, ¼, ¼). Each run begins with a rough one in PBEsol, which in a charged cell gives a BRMIX warning, as it starts from neutral atoms. Every run is a single point at a structure that r²SCAN relaxed in our DFT code, in a cell that a learned potential had quenched. A defect's structure is a minimum from a search about one site. It needn't be the lowest there, nor its charge the stable one. The cell has one defect for about 100 O, and a uniform background cancels any charge. Its O are matched to the perfect film's by the least movement, which also names any vacant site, and a distance from the defect is from the nearest of that site and its H. The O K edge is the absorption of X-rays by one O's 1s electron, in the dipole approximation, as the mean of three polarisations. The cell is made self-consistent, without spin, with a whole 1s electron or half of one taken from that O and from the cell, in the meta-GGA r²SCAN or LAK. With that density held, the empty levels are found at four special k-points. A line's energy is its level, plus the cost in total energy of the whole hole in the same functional, plus one constant for each method, which puts crystalline ZnO's highest peak at 537.6 eV, the median of seven published spectra, which span 1.1 eV. Lines are Gaussians, 1 eV wide at half height, and there are no vibrations or excitations of a second electron. Everything is for 528 to 548 eV. The edge is where the cross-section first reaches 0.25 Mb, the mean energy is weighted by it, and a peak is a maximum that stands out by 3% of the highest. An initial-state shift is the depth of r²SCAN's 1s level with no hole, less the mean in the perfect cell. For that, the levels of the half of the atoms that lie furthest from the defect are aligned with the perfect cell's. The O is the hydroxyl's, or at a vacancy the one within 4 Å whose level the vacancy changes most, up or down. It's compared with the O at the same site of the perfect film. A film's spectrum would be the mean over all its O. In, Ga and Zn count as bonded to O within 2.65, 2.35 and 2.5 Å, and to H within 2.45, 2.2 and 2.25, and H to O within 1.3.", "film's_making": "The film is modelled by 8 cubic, periodic and stoichiometric cells of 168 atoms, with no surface and no hydrogen of their own. A learned potential cooled each from a melt, at 10 K/ps from 1,900 to 700 K, at no pressure. r²SCAN relaxed the cells to zero pressure, though a cube keeps a shear stress of about 1 GPa, and aged them: it put a vacancy (neutral, and +2) or a proton at each O, or a hydride beside each metal atom, relaxed, undid that and relaxed again, and kept any form that was over 0.04 eV lower with no O–O or metal–metal bond. A wider search can still find lower ones. A sputtered or ALD film isn't made so, and its structure may differ.", "known_errors": "At three sites in r²SCAN with a whole hole, a 3×3×3 mesh in place of the four k-points changed the cross-section by 1% on average, and moved the edge and peaks by at most 0.1 eV, though a faint peak can come or go. No larger cell was tried, and no second code has repeated a spectrum.", "lab_check": "Six measured peaks of crystalline β-Ga₂O₃, In₂O₃ and Mg(OH)₂ were compared with our nearest ones. On the scale that we had fixed beforehand, from the highest peaks of ZnO and MgO, r²SCAN's with a whole hole were 1.0 eV off on average, or 30% of the peaks' spacing, which misses our bar of 15%. That matched different peaks of MgO, so after seeing the spectra we set the scale here on ZnO alone. On it the miss is 0.5 eV (15%) with a whole hole in either functional, which is no fresh test. Half a hole does as well on the oxides, but gives no separate first peak in the hydroxide. The heights weren't checked, and we found no measured spectrum of a film like these or of a defect.", "series": "O K edges: oxygen vacancies in amorphous InGaZnO₄", "cell": {"name": "cell 3, site 145", "atoms_with_no_defect": "In24 Ga24 Zn24 O96", "side_Å": 12.92, "film's_density_g/cm³": 5.84}, "charge": "0", "metals_about_the_vacant_site_in_the_perfect_film": "Ga2Zn", "atoms_within_4_Å_of_the_defect_or_described_below,_by_their_numbers_in_this_cell,_xyz_in_Å": "the vacant site: 0.00 0.00 0.00; Ga 44: -1.06 -1.95 0.61; O 134: -1.68 1.35 1.48; Zn 68: -0.67 2.55 0.39; O 83: 0.58 0.01 2.82; O 158: 0.66 -2.54 1.28; O 78: -2.71 -1.30 -0.25; Ga 32: 1.84 1.19 2.26; Ga 35: -1.33 0.16 2.95; O 163: -2.19 1.87 -1.52; O 108: -1.86 -1.51 2.21; O 106: 1.94 -2.29 -1.35; O 90: 2.58 0.47 -2.02; O 122: 1.05 2.73 1.64; O 144: 3.17 0.79 1.02; O 104: -0.89 -3.23 -0.72; O 132: -1.56 -1.40 -2.73; Zn 64: 0.26 -2.47 -2.44; Zn 66: -0.53 2.18 -2.74; O 80: 0.15 3.37 -1.21; In 11: -3.09 0.03 -1.97; Ga 45: 1.37 0.73 -3.47; Ga 29: 2.09 -3.17 0.22", "about_this_form": ["The film doesn't go back once this defect is undone, so its changes include a lasting rearrangement."], "O": "atom 163", "is": "the most changed O within 4 Å", "neighbours_(and_how_many_O_each_metal_has)": "Ga at 1.87 Å (4 O), Zn at 2.09 Å (3 O), In at 2.09 Å (6 O)", "from_the_defect_Å": 3.26, "in_the_perfect_film": "Ga at 1.93 Å (4 O), Zn at 1.98 Å (5 O), Zn at 2.14 Å (4 O), In at 2.15 Å (6 O)", "moved_from_there_Å": 0.17, "initial-state_shift_in_r²SCAN_eV": 0.05, "of_which_the_change_from_the_perfect_film_eV": -0.74, "absorption_in_the_perfect_film": {"cross-section_in_Mb_at_every_0.5_eV_from_528_eV": {"r²SCAN, whole hole": "0.00 0.00 0.00 0.00 0.00 0.00 0.00 0.02 0.09 0.25 0.49 0.84 1.33 1.64 1.41 1.04 0.91 0.75 0.55 0.46 0.47 0.53 0.66 0.71 0.61 0.49 0.39 0.34 0.31 0.30 0.35 0.40 0.39 0.40 0.42 0.40 0.38 0.35 0.30 0.27 0.27", "r²SCAN, half a hole": "0.00 0.00 0.00 0.00 0.00 0.00 0.02 0.07 0.15 0.27 0.40 0.67 1.07 1.44 1.49 1.49 1.35 0.97 0.71 0.60 0.61 0.72 0.88 0.87 0.74 0.61 0.52 0.43 0.37 0.40 0.46 0.46 0.47 0.49 0.48 0.46 0.43 0.38 0.33 0.31 0.33", "LAK, whole hole": "0.00 0.00 0.00 0.00 0.00 0.00 0.01 0.03 0.11 0.29 0.55 0.92 1.39 1.62 1.33 0.98 0.85 0.67 0.51 0.44 0.45 0.52 0.62 0.65 0.57 0.46 0.38 0.33 0.30 0.29 0.33 0.37 0.38 0.39 0.42 0.41 0.38 0.34 0.29 0.27 0.27"}, "peaks_in_eV_(and_Mb)": {"r²SCAN, whole hole": "534.5 (1.64), 539.4 (0.71), 545.0 (0.42)", "r²SCAN, half a hole": "534.8 (1.50), 539.2 (0.90), 544.6 (0.49)", "LAK, whole hole": "534.4 (1.62), 539.3 (0.66), 545.1 (0.42)"}, "edge_eV": {"r²SCAN, whole hole": 532.49, "r²SCAN, half a hole": 532.42, "LAK, whole hole": 532.4}, "mean_energy_eV": {"r²SCAN, whole hole": 538.37, "r²SCAN, half a hole": 538.62, "LAK, whole hole": 538.31}}, "absorption_with_the_defect": {"cross-section_in_Mb_at_every_0.5_eV_from_528_eV": {"r²SCAN, whole hole": "0.00 0.00 0.00 0.00 0.00 0.03 0.10 0.22 0.36 0.51 0.82 1.27 1.36 1.04 0.74 0.61 0.56 0.51 0.47 0.52 0.63 0.76 0.79 0.67 0.59 0.54 0.46 0.39 0.35 0.34 0.34 0.34 0.35 0.35 0.35 0.36 0.34 0.33 0.34 0.37 0.39", "r²SCAN, half a hole": "0.00 0.00 0.00 0.00 0.02 0.06 0.14 0.23 0.33 0.50 0.82 1.15 1.27 1.20 1.03 0.84 0.72 0.62 0.61 0.69 0.81 0.88 0.86 0.81 0.78 0.71 0.59 0.50 0.45 0.43 0.43 0.42 0.39 0.40 0.42 0.40 0.38 0.37 0.39 0.41 0.41", "LAK, whole hole": "0.00 0.00 0.00 0.00 0.01 0.04 0.11 0.23 0.37 0.53 0.86 1.26 1.30 0.98 0.71 0.59 0.55 0.51 0.46 0.51 0.59 0.71 0.74 0.65 0.56 0.51 0.45 0.38 0.35 0.33 0.33 0.34 0.35 0.35 0.35 0.35 0.33 0.33 0.34 0.37 0.38"}, "peaks_in_eV_(and_Mb)": {"r²SCAN, whole hole": "533.8 (1.39), 538.8 (0.80)", "r²SCAN, half a hole": "534.0 (1.27), 538.6 (0.88)", "LAK, whole hole": "533.8 (1.35), 538.8 (0.75)"}, "edge_eV": {"r²SCAN, whole hole": 531.62, "r²SCAN, half a hole": 531.61, "LAK, whole hole": 531.56}, "mean_energy_eV": {"r²SCAN, whole hole": 538.29, "r²SCAN, half a hole": 538.45, "LAK, whole hole": 538.25}}, "change_from_the_perfect_film_eV": {"edge": {"r²SCAN, whole hole": -0.87, "r²SCAN, half a hole": -0.81, "LAK, whole hole": -0.84}, "mean energy": {"r²SCAN, whole hole": -0.09, "r²SCAN, half a hole": -0.18, "LAK, whole hole": -0.05}}, "run_times": ["r²SCAN ground state, with core levels and field gradients, in VASP, 2 runs (167 to 168 atoms): 440 to 535 s each on 16 vCPUs (AMD EPYC, Intel Xeon).", "r²SCAN single point with a core hole, and its absorption at that density, in VASP, 2 runs (167 to 168 atoms): 1,782 to 2,256 s each on 16 vCPUs (AMD EPYC, Intel Xeon).", "r²SCAN single point with half a core hole, and its absorption at that density, in VASP, 2 runs (167 to 168 atoms): 1,879 to 1,955 s each on 16 vCPUs (Intel Xeon).", "LAK single point with a core hole, and its absorption at that density, in VASP, 2 runs (167 to 168 atoms): 1,566 to 1,878 s each on 16 vCPUs (AMD EPYC).", "LAK ground state, with core levels and field gradients, in VASP, 2 runs (167 to 168 atoms): 636 to 968 s each on 16 vCPUs (AMD EPYC, Intel Xeon)."]}